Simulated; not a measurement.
{"material": "amorphous SiO₂/largely crystalline HfO₂ with an oxide layer of 75% C and 25% Ag", "family": "dipole layers between amorphous silica and largely crystalline hafnia", "design": {"dopant": "C", "codopant": "Ag", "share": 25}, "added_cations_1e14_per_cm2": {"Ag": 1.81, "C": 5.44}, "method": "Learned potentials made this structure. NEP89 quenched the two films, and PET-MAD relaxed them, and then, with every mass set to 25 u, melted the middle of the stack at 5000 K, held it at 3200 K for 4.5 ps, cooled it to 1400 K in 9 ps and then to 100 K, and relaxed it. r²SCAN at 500 eV (PAW, Γ point, dipole correction) then relaxed it for up to 12 steps, towards 0.12 eV/Å. Atoms tagged 0 stayed where the potentials put them, and those tagged 2 moved as one body. The undoped stacks' and crystalline oxides' values were calculated beforehand in the DFT code, with the same PAW files. A threshold shift is the vacuum step of a blank, which is the same stack with a layer of HfO₂, less this stack's. In trials with C alone, no chain of bonds joined the silica to the hafnia in 12 of 16 cells. The shift of such a cell is that of two separate faces with the oxide between them, and not of a bonded gate stack. About half of the carbon was free CO₂.", "check_against_measurements": "This method missed its check: for six elements, differences between mean shifts were 0.32 V off, where 0.25 was allowed and predicting no change gives 0.44. That supports a large change's direction, and not its size. The other quantities are unchecked. No measured shift was compared for Ag. No measured shift was compared for C.", "limits": "There is no silicon channel, gate metal or fixed charge, and the layer was put at the interface by hand. The potentials have no explicit long-range electrostatics. PET-MAD's energies favour large dipoles more than r²SCAN's do, so it probably exaggerates differences between layers. The slab's free faces can set its gap. The melt's height is fixed by an assumed volume for each oxide, which the added thickness mostly repeats.", "note": "This is one small glass. Its step scatters from glass to glass by 0.6 to 1.2 V, depending on the layer, so only the mean of many is a prediction. A state's shares are as the DFT code divides it among the atoms, and another division would give other shares.", "zero_of_the_shifts": "The blank only adds HfO₂ to HfO₂, which should shift nothing, yet its vacuum step lies 0.26 ± 0.05 V from that of the stack with no layer, for an unknown cause. So the zero of these shifts is unsure by about that much, and those from the blank were mostly more negative than the measured ones.", "threshold_shift_of_all_cells_V": {"mean": -0.97, "standard_error": 0.121, "cells": 117, "mean_from_the_stack_with_no_layer": -0.696}, "r2SCAN": {"vacuum_step_hafnia_less_silica_eV": -1.533, "slab_gap_eV": 3.088, "highest_filled_state_shares": {"Si": 0.03, "O": 0.48, "Hf": 0.0, "C": 0.0, "Ag": 0.49}, "lowest_empty_state_shares": {"Si": 0.06, "O": 0.44, "Hf": 0.01, "C": 0.06, "Ag": 0.43}, "threshold_shift_V": 0.114, "largest_force_left_eV_per_angstrom": 1.182, "dopants": {"Ag": {"effective_coordination_number": 2.94, "oxygen_bond_angstrom": 2.299, "share_of_its_oxygens_on_Si": 0.75, "share_of_its_oxygens_on_Hf": 0.0}, "C": {"effective_coordination_number": 2.0, "oxygen_bond_angstrom": 1.16, "share_of_its_oxygens_on_Si": 0.0, "share_of_its_oxygens_on_Hf": 0.17}}, "Si_O_Si_bridges": 46, "oxygens_on_one_Si": 4, "O_O_bonds": 0}, "structure_from_the_learned_potentials": {"cell_angstrom": [10.5, 10.5, 30.0], "elements": "Si O O Si Si Si Si O O Si Si O Si O O O O O O Si O O Si O O O O Si O Si O Si O O O O O O Si O O O Si O Si O Si Si O Si O Si Si O O Si O O O O O O O Si O Si O O O O O O O O O Hf Hf Hf O O O Hf O Hf O Hf O Hf Hf Hf O O O Hf O O Hf Hf O O Hf Hf O O O Hf O O Hf O O Hf O O O O O Hf Hf O O Hf O O Hf O O Hf Hf O O O O O O O O O O O Hf O O O O O C O O O C C O C O O Ag O O C C O Ag O O", "tags": "000110000011010101110110011001011111011101001111100011011110010010101010121212222212222122112112112121211122111211212122112212222111211211211122111111111111111111111", "positions_angstrom": [[0.76, 0.581, 5.959], [4.452, 4.374, 8.124], [8.65, 3.185, 6.848], [7.324, 1.246, 12.478], [9.127, 5.184, 10.449], [4.683, 7.5, 6.658], [5.706, 1.906, 6.051], [0.191, 9.733, 6.665], [2.17, 0.05, 5.306], [8.631, 1.666, 6.258], [6.338, 6.696, 10.555], [4.733, 6.507, 10.203], [9.533, 9.768, 7.808], [4.895, 2.972, 15.537], [4.379, 6.017, 6.045], [9.56, 3.958, 11.542], [1.183, 1.844, 6.884], [1.924, 0.252, 10.85], [7.516, 5.518, 10.902], [9.149, 2.366, 11.594], [5.341, 3.475, 5.786], [5.68, 10.048, 9.43], [5.888, 2.998, 14.193], [3.704, 10.429, 7.561], [3.813, 7.754, 8.014], [4.368, 10.044, 11.628], [10.109, 6.486, 10.55], [9.352, 4.511, 7.451], [2.787, 3.875, 6.148], [3.797, 3.538, 12.276], [4.206, 8.718, 5.668], [6.214, 3.465, 16.508], [10.389, 9.992, 9.139], [2.85, 4.321, 13.278], [8.84, 1.62, 13.056], [7.021, 10.33, 11.82], [7.197, 1.58, 5.508], [6.219, 8.062, 11.426], [3.246, 4.292, 9.225], [7.113, 3.634, 15.097], [8.646, 0.603, 7.501], [3.744, 3.969, 10.718], [1.56, 3.396, 7.095], [2.054, 3.38, 8.64], [3.339, 7.072, 9.442], [3.45, 1.932, 12.288], [0.801, 7.534, 11.228], [3.395, 0.77, 11.165], [2.172, 7.873, 10.27], [7.62, 7.162, 7.807], [9.89, 1.242, 5.265], [4.726, 0.668, 8.591], [5.819, 9.595, 11.021], [6.242, 1.524, 13.635], [8.622, 8.436, 7.804], [0.375, 10.394, 10.61], [7.086, 7.166, 9.255], [3.955, 1.424, 9.776], [5.303, 3.792, 12.918], [9.582, 4.357, 9.048], [0.354, 4.46, 6.816], [0.095, 9.019, 11.432], [4.675, 0.869, 5.331], [4.265, 4.461, 6.5], [10.153, 1.342, 10.88], [3.661, 10.243, 5.936], [2.517, 5.724, 9.154], [8.454, 5.859, 7.222], [8.928, 5.131, 17.212], [5.608, 1.663, 7.668], [7.55, 2.273, 11.184], [6.298, 7.531, 6.92], [2.255, 5.093, 20.902], [6.511, 1.61, 24.732], [8.614, 6.848, 13.419], [5.073, 1.608, 23.207], [3.461, 3.351, 20.59], [10.328, 5.104, 23.202], [6.185, 10.357, 22.92], [8.956, 5.103, 24.671], [3.659, 6.864, 22.727], [10.323, 1.608, 23.204], [4.667, 6.956, 19.067], [5.07, 8.61, 23.212], [3.657, 10.362, 22.724], [7.658, 10.357, 24.304], [8.917, 3.348, 22.719], [3.357, 6.868, 20.611], [7.661, 6.856, 24.305], [7.662, 3.353, 24.302], [2.265, 1.627, 20.847], [8.456, 7.29, 16.52], [3.7, 8.614, 24.684], [0.839, 5.096, 19.489], [10.035, 5.132, 21.082], [8.911, 6.858, 22.72], [3.379, 10.374, 20.588], [8.622, 10.345, 20.556], [1.259, 8.609, 24.732], [2.775, 7.745, 15.737], [2.408, 6.858, 24.309], [8.773, 3.355, 20.662], [6.194, 3.357, 22.911], [10.0, 10.316, 19.125], [10.038, 3.364, 19.147], [0.825, 1.601, 19.421], [0.945, 3.356, 22.912], [6.517, 5.104, 24.732], [5.97, 1.472, 19.228], [4.709, 10.348, 19.049], [7.512, 8.604, 20.882], [2.41, 3.356, 24.306], [4.773, 5.191, 21.022], [2.24, 8.613, 20.857], [0.937, 6.858, 22.918], [4.785, 8.629, 21.053], [0.935, 10.359, 22.918], [8.609, 6.849, 20.548], [2.406, 10.359, 24.308], [8.952, 8.608, 24.675], [5.953, 4.88, 17.219], [6.038, 8.633, 19.424], [3.701, 1.609, 24.681], [3.666, 3.355, 22.723], [5.872, 5.314, 19.201], [6.186, 6.859, 22.921], [1.264, 5.106, 24.732], [10.322, 8.609, 23.204], [5.077, 5.106, 23.208], [7.534, 4.902, 20.366], [1.947, 6.821, 19.045], [10.03, 8.598, 21.051], [8.908, 10.359, 22.718], [4.964, 3.36, 19.228], [4.788, 1.551, 21.035], [6.512, 8.607, 24.735], [10.066, 1.571, 21.057], [6.671, 2.289, 17.501], [1.259, 1.612, 24.733], [7.542, 1.771, 20.494], [0.79, 8.608, 19.441], [10.004, 6.867, 19.127], [3.705, 5.107, 24.677], [8.951, 1.603, 24.677], [0.974, 8.616, 16.907], [1.96, 3.014, 15.86], [1.881, 8.183, 16.313], [7.216, 10.275, 19.037], [2.017, 3.378, 19.042], [8.721, 0.251, 16.151], [9.439, 6.371, 14.072], [9.573, 0.868, 16.607], [10.457, 1.494, 17.048], [8.683, 6.215, 16.887], [5.868, 8.649, 17.026], [1.955, 10.371, 19.045], [3.501, 5.058, 15.239], [7.182, 6.956, 19.044], [10.21, 5.859, 14.78], [2.178, 1.927, 15.517], [6.238, 8.841, 15.935], [1.204, 6.89, 12.608], [0.935, 4.72, 12.498], [2.357, 0.826, 15.206], [6.568, 9.024, 14.851]]}, "structure_after_r2SCAN": {"cell_angstrom": [10.5, 10.5, 30.0], "elements": "Si O O Si Si Si Si O O Si Si O Si O O O O O O Si O O Si O O O O Si O Si O Si O O O O O O Si O O O Si O Si O Si Si O Si O Si Si O O Si O O O O O O O Si O Si O O O O O O O O O Hf Hf Hf O O O Hf O Hf O Hf O Hf Hf Hf O O O Hf O O Hf Hf O O Hf Hf O O O Hf O O Hf O O Hf O O O O O Hf Hf O O Hf O O Hf O O Hf Hf O O O O O O O O O O O Hf O O O O O C O O O C C O C O O Ag O O C C O Ag O O", "tags": "000110000011010101110110011001011111011101001111100011011110010010101010121212222212222122112112112121211122111211212122112212222111211211211122111111111111111111111", "positions_angstrom": [[0.76, 0.581, 5.959], [4.452, 4.374, 8.124], [8.65, 3.185, 6.848], [7.128, 1.4, 12.626], [9.138, 5.17, 10.466], [4.683, 7.5, 6.658], [5.706, 1.906, 6.051], [0.191, 9.733, 6.665], [2.17, 0.05, 5.306], [8.631, 1.666, 6.258], [6.356, 6.739, 10.575], [4.745, 6.535, 10.236], [9.533, 9.768, 7.808], [4.419, 3.152, 15.498], [4.379, 6.017, 6.045], [9.475, 3.903, 11.521], [1.183, 1.844, 6.884], [1.823, 0.332, 10.845], [7.548, 5.582, 10.955], [9.007, 2.337, 11.634], [5.341, 3.475, 5.786], [5.707, 10.111, 9.475], [5.549, 3.237, 14.292], [3.704, 10.429, 7.561], [3.813, 7.754, 8.014], [4.22, 9.979, 11.56], [10.172, 6.432, 10.622], [9.352, 4.511, 7.451], [2.787, 3.875, 6.148], [3.615, 3.547, 12.262], [4.206, 8.718, 5.668], [5.478, 3.909, 16.559], [10.352, 9.976, 9.156], [2.539, 4.192, 13.211], [8.682, 1.708, 13.141], [6.76, 10.453, 12.062], [7.197, 1.58, 5.508], [6.247, 8.132, 11.407], [3.23, 4.308, 9.209], [6.58, 4.049, 15.29], [8.646, 0.603, 7.501], [3.656, 3.992, 10.712], [1.56, 3.396, 7.095], [2.054, 3.38, 8.64], [3.358, 7.076, 9.45], [3.452, 1.915, 12.261], [0.839, 7.52, 11.276], [3.323, 0.777, 11.131], [2.199, 7.85, 10.323], [7.62, 7.162, 7.807], [9.89, 1.242, 5.265], [4.726, 0.668, 8.591], [5.747, 9.652, 11.072], [6.125, 1.802, 13.809], [8.622, 8.436, 7.804], [0.299, 10.378, 10.634], [7.085, 7.146, 9.248], [3.906, 1.417, 9.747], [5.074, 3.957, 12.928], [9.582, 4.357, 9.048], [0.354, 4.46, 6.816], [0.099, 8.99, 11.452], [4.675, 0.869, 5.331], [4.265, 4.461, 6.5], [9.963, 1.249, 10.955], [3.661, 10.243, 5.936], [2.524, 5.749, 9.113], [8.454, 5.859, 7.222], [8.195, 5.66, 17.068], [5.608, 1.663, 7.668], [7.4, 2.303, 11.248], [6.298, 7.531, 6.92], [1.051, 5.608, 20.821], [5.289, 2.122, 24.66], [8.695, 7.483, 13.277], [3.85, 2.12, 23.134], [2.279, 3.872, 20.501], [9.106, 5.616, 23.13], [4.963, 10.869, 22.847], [7.733, 5.615, 24.598], [2.437, 7.376, 22.655], [9.101, 2.12, 23.131], [3.496, 7.449, 18.976], [3.848, 9.122, 23.14], [2.435, 10.874, 22.652], [6.436, 10.869, 24.232], [7.695, 3.86, 22.647], [2.178, 7.368, 20.523], [6.439, 7.368, 24.232], [6.439, 3.865, 24.23], [1.087, 2.141, 20.779], [7.386, 7.684, 16.253], [2.477, 9.126, 24.612], [-0.354, 5.603, 19.401], [8.831, 5.631, 20.999], [7.689, 7.37, 22.648], [2.197, 10.881, 20.512], [7.45, 10.852, 20.484], [0.037, 9.121, 24.659], [2.045, 8.044, 16.036], [1.186, 7.37, 24.237], [7.573, 3.846, 20.581], [4.972, 3.869, 22.839], [8.825, 10.842, 19.032], [8.852, 3.848, 19.083], [-0.341, 2.117, 19.365], [-0.278, 3.868, 22.839], [5.294, 5.616, 24.66], [4.826, 1.989, 19.222], [3.547, 10.866, 18.994], [6.32, 9.104, 20.824], [1.188, 3.868, 24.233], [3.58, 5.687, 20.93], [1.052, 9.114, 20.792], [-0.285, 7.37, 22.846], [3.587, 9.126, 20.979], [-0.287, 10.871, 22.846], [7.416, 7.35, 20.466], [1.184, 10.871, 24.236], [7.729, 9.12, 24.603], [5.038, 5.338, 17.141], [4.868, 9.14, 19.372], [2.479, 2.121, 24.608], [2.444, 3.867, 22.651], [4.716, 5.81, 19.078], [4.964, 7.371, 22.849], [0.042, 5.618, 24.659], [9.1, 9.121, 23.132], [3.855, 5.618, 23.136], [6.339, 5.396, 20.272], [0.768, 7.332, 18.973], [8.837, 9.126, 20.976], [7.685, 10.871, 22.645], [3.771, 3.858, 19.114], [3.598, 2.08, 20.972], [5.289, 9.119, 24.662], [8.876, 2.078, 20.989], [5.874, 2.892, 17.733], [0.036, 2.124, 24.661], [6.342, 2.245, 20.536], [-0.39, 9.124, 19.379], [8.815, 7.402, 19.064], [2.482, 5.619, 24.604], [7.729, 2.115, 24.605], [0.116, 9.047, 16.808], [1.467, 4.161, 15.899], [1.073, 8.53, 16.417], [6.042, 10.779, 18.993], [0.839, 3.891, 18.978], [8.008, 0.717, 16.03], [9.382, 7.123, 14.132], [8.811, 1.378, 16.518], [9.652, 2.061, 16.972], [7.774, 6.677, 16.683], [4.763, 9.196, 16.933], [0.785, 10.874, 18.994], [2.726, 6.184, 14.308], [6.011, 7.472, 18.96], [10.013, 6.747, 15.043], [1.61, 3.053, 15.577], [5.112, 9.301, 15.825], [1.235, 6.942, 12.688], [0.492, 4.766, 12.911], [1.693, 1.935, 15.293], [5.42, 9.395, 14.721]]}, "run_times": ["melt and quench of 2 cells with the learned potential PET-MAD, 64 runs (165 atoms): 2,186 to 5,695 s each on 4 vCPUs (AMD EPYC, Intel Xeon).", "r²SCAN relaxation, 126 runs (165 atoms): 220 to 1,682 s each on 16 vCPUs (AMD EPYC, Intel Xeon).", "HSE06 single point, 4 runs (165 atoms): 579 to 944 s each on 16 vCPUs (AMD EPYC, Intel Xeon)."]}